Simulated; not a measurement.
{"material": "amorphous B₁O₁.₀₉N₀.₂₇ on monolayer MoS₂", "family": "amorphous insulators on monolayer channels", "design": {"channel": "MoS2", "host": "B", "guest": null, "share": 0.5, "nitrogen": 0.2}, "what": "one periodic stack of amorphous B₁O₁.₀₉N₀.₂₇ and monolayer MoS₂, with two interfaces", "formula": "Mo12B64H8N18O73S24", "method": "A stack is periodic, with one perfect trigonal prismatic sheet of 12 formula units between the two faces of a film of the insulator. The film was melted and quenched alone by the learned potential PET-MAD, with every mass set to 25 u, and four hydrogens on each face, which extra anions balance (two H₂O in an oxide). Restraints kept it within 21 Å, the anions apart, and each hydrogen on an anion near its face. That potential, with D3's dispersion, laid the sheet on the film and set the stack's height. Then r²SCAN+rVV10 relaxed its atoms for up to about eight steps at Γ, and r²SCAN at one other k-point lined up the sheet and the film's middle by the potentials at their atoms. The insulator's edges are medians over 6 cells of the glass alone, which PET-MAD quenched and r²SCAN relaxed. They are from PBE0 with 1/ε∞ of exact exchange, in one snapshot of PET-MAD's zero-point and 300 K vibrations. The sheet is cut from the 2H crystal, as r²SCAN+rVV10 relaxes that. Its edges are the free sheet's in HSE06, each moved as spin–orbit coupling moves r²SCAN's. The code is our DFT code, but for the crystal, the spin–orbit shifts and the glass's ε∞, which are VASP's.", "check_against_measurements": {"summary": "This method failed its check, against 20 barriers for holes by photoemission on MoS₂ and WS₂ of one or more layers. A change of insulator was 1.31 eV off (root mean square), where 0.5 was allowed and predicting no change gives 1.28. The values were 1.0 eV off, and the worst, one each of TiO₂ and ZnO, 2.5 eV. Three changes of channel on silica were 0.95 eV off, against 0.57. Six conduction edges by internal photoemission were from 0.4 eV too low to 1.4 eV too high. These figures are from before hydrogen was tethered to the anions in the melt. The channel's gap, which the barrier for electrons subtracts, is unchecked, as are the density, the permittivity and the bonds.", "properties": {}}, "caveats": ["The barriers rest on the dipoles of the film's faces, which the potential and the assumed amount of hydrogen set, and the standard errors leave that out. The potential feels no long-range field, and nothing keeps a film unpolarised. So a stack's barriers are for the film's middle, between faces whose own can differ by 2 eV. An insulator that is grown on a sheet may meet it quite differently, and its screening of the sheet's gap isn't included.", "A stack has a gap if r²SCAN gives it over 0.3 eV at its one k-point. The others are averaged in, and the mean is unsound if they are the majority.", "By our own rule, a cell is partly crystallised if its cations' strongest Bragg peak is over half a perfect crystal's. Glassy ones have 0.15 to 0.4 of it, and some lie between.", "The hybrid's gaps of these glasses can miss those of real films by about 2 eV either way. Silica's is 9.9 eV against a measured 8.9 (Afanas'ev and Stesmans, 2000).", "The quick quench leaves defects in some films, such as molecules of water, or silicon with under four anions."], "this_stack": {"electron_barrier_ev": 2.561, "hole_barrier_ev": 3.717, "r2scan_gap_at_one_k_point_ev": 1.277}, "mean_of_all_stacks": {"electron_barrier_ev": 3.092, "hole_barrier_ev": 3.188, "percent_with_a_gap": 93.75}, "partly_crystallised": false, "strongest_bragg_peak_of_the_cations": 0.171, "closest_pair_across_without_hydrogen": {"atoms": "S–O", "angstrom": 3.09}, "hydrogens_on_no_anion": 0, "quench_ps": 13.8, "structure_from_learned_potential": {"lattice_angstrom": [[11.0, 0.0, 0.0], [-5.5, 9.526, 0.0], [0.0, 0.0, 27.807]], "sites_fractional": [["Mo", 0.1488, 0.6495, 0.0478], ["S", 0.8165, 0.3175, 0.9909], ["S", 0.8175, 0.3175, 0.103], ["Mo", 0.3164, 0.984, 0.0483], ["S", 0.9839, 0.6518, 0.9917], ["S", 0.9821, 0.6503, 0.1035], ["Mo", 0.149, 0.1503, 0.0478], ["S", 0.8167, 0.8173, 0.9919], ["S", 0.8164, 0.818, 0.1037], ["Mo", 0.3164, 0.4839, 0.0475], ["S", 0.9827, 0.1491, 0.9914], ["S", 0.9826, 0.1515, 0.1034], ["Mo", 0.4838, 0.8178, 0.0481], ["S", 0.1502, 0.4839, 0.9912], ["S", 0.1472, 0.4808, 0.1025], ["Mo", 0.4836, 0.3174, 0.048], ["S", 0.1497, 0.9836, 0.9921], ["S", 0.1487, 0.9839, 0.1039], ["Mo", 0.6504, 0.6517, 0.0478], ["S", 0.3167, 0.3167, 0.9921], ["S", 0.3163, 0.3179, 0.1037], ["Mo", 0.8167, 0.9839, 0.0476], ["S", 0.4838, 0.6518, 0.9919], ["S", 0.4832, 0.6507, 0.1037], ["Mo", 0.6509, 0.1511, 0.0472], ["S", 0.3159, 0.8172, 0.9928], ["S", 0.3162, 0.8167, 0.1041], ["Mo", 0.817, 0.4841, 0.0473], ["S", 0.4827, 0.1504, 0.992], ["S", 0.4858, 0.1515, 0.1034], ["Mo", 0.9824, 0.817, 0.0479], ["S", 0.6493, 0.4844, 0.9919], ["S", 0.6508, 0.485, 0.1036], ["Mo", 0.9823, 0.316, 0.0466], ["S", 0.65, 0.984, 0.9917], ["S", 0.651, 0.9856, 0.1035], ["B", 0.0125, 0.9059, 0.28], ["O", 0.3466, 0.1361, 0.2024], ["O", 0.6439, 0.6351, 0.6564], ["B", 0.9896, 0.2655, 0.5428], ["B", 0.9573, 0.871, 0.456], ["O", 0.5013, 0.9737, 0.4132], ["N", 0.9577, 0.8122, 0.4132], ["O", 0.9571, 0.2006, 0.2743], ["B", 0.3047, 0.8165, 0.6887], ["O", 0.5035, 0.2515, 0.3424], ["O", 0.2288, 0.6534, 0.5654], ["O", 0.5873, 0.7446, 0.4934], ["O", 0.136, 0.2306, 0.8885], ["O", 0.0276, 0.4896, 0.6108], ["N", 0.5558, 0.2056, 0.696], ["O", 0.8174, 0.5888, 0.8841], ["B", 0.5177, 0.6296, 0.6566], ["B", 0.6854, 0.3623, 0.8212], ["O", 0.1022, 0.3688, 0.4498], ["B", 0.8789, 0.5105, 0.8719], ["O", 0.3937, 0.8807, 0.5928], ["O", 0.8472, 0.701, 0.5825], ["B", 0.039, 0.4628, 0.6581], ["B", 0.1306, 0.0579, 0.3445], ["B", 0.0917, 0.9437, 0.6128], ["O", 0.5036, 0.0184, 0.7535], ["O", 0.4164, 0.4487, 0.3253], ["O", 0.7498, 0.4331, 0.725], ["N", 0.6316, 0.6496, 0.8685], ["O", 0.9946, 0.0097, 0.2588], ["O", 0.0056, 0.0934, 0.7223], ["B", 0.7835, 0.0545, 0.527], ["O", 0.0922, 0.4412, 0.8262], ["N", 0.0401, 0.9135, 0.3309], ["O", 0.0169, 0.5594, 0.8797], ["O", 0.7165, 0.1894, 0.41], ["B", 0.5608, 0.1048, 0.7927], ["B", 0.5295, 0.9404, 0.3687], ["B", 0.9489, 0.0564, 0.5822], ["N", 0.0793, 0.4169, 0.5341], ["N", 0.1652, 0.6857, 0.8113], ["O", 0.8005, 0.0971, 0.8483], ["O", 0.3247, 0.0997, 0.2872], ["O", 0.3158, 0.3697, 0.4432], ["B", 0.6609, 0.0035, 0.8518], ["O", 0.5333, 0.7658, 0.661], ["O", 0.8228, 0.496, 0.3841], ["O", 0.121, 0.4025, 0.6695], ["B", 0.4062, 0.9326, 0.8533], ["O", 0.2496, 0.5966, 0.482], ["O", 0.0821, 0.949, 0.4842], ["O", 0.2525, 0.7163, 0.6513], ["B", 0.2554, 0.4583, 0.6627], ["B", 0.1391, 0.4618, 0.4861], ["B", 0.916, 0.6998, 0.6233], ["O", 0.6332, 0.4516, 0.8292], ["B", 0.3658, 0.1567, 0.3333], ["N", 0.5493, 0.031, 0.8383], ["O", 0.0447, 0.8147, 0.8241], ["O", 0.0771, 0.6555, 0.2141], ["B", 0.4884, 0.5635, 0.873], ["B", 0.1689, 0.8189, 0.8236], ["O", 0.0503, 0.8104, 0.6307], ["B", 0.4097, 0.9249, 0.5449], ["O", 0.7459, 0.3959, 0.4777], ["B", 0.8736, 0.5092, 0.4814], ["B", 0.4019, 0.1741, 0.2471], ["O", 0.4727, 0.1782, 0.6109], ["N", 0.3866, 0.0368, 0.5379], ["O", 0.0948, 0.1545, 0.3281], ["B", 0.1733, 0.2964, 0.4467], ["B", 0.0478, 0.546, 0.3206], ["B", 0.5607, 0.8502, 0.5006], ["O", 0.8161, 0.9895, 0.5629], ["B", 0.4126, 0.5485, 0.3079], ["N", 0.8332, 0.5849, 0.6563], ["B", 0.5826, 0.3371, 0.3043], ["O", 0.5325, 0.3843, 0.4569], ["O", 0.9777, 0.5357, 0.4491], ["B", 0.0946, 0.5624, 0.8402], ["O", 0.9658, 0.4792, 0.6934], ["B", 0.61, 0.3211, 0.4658], ["O", 0.0331, 0.2002, 0.5748], ["B", 0.2211, 0.6716, 0.7669], ["B", 0.7437, 0.1578, 0.3652], ["B", 0.4824, 0.0582, 0.7093], ["B", 0.1555, 0.4364, 0.7846], ["B", 0.7852, 0.549, 0.3459], ["B", 0.0522, 0.7111, 0.2559], ["N", 0.539, 0.1676, 0.4663], ["N", 0.317, 0.1675, 0.4796], ["B", 0.026, 0.2106, 0.7481], ["B", 0.2944, 0.754, 0.6058], ["O", 0.0229, 0.4346, 0.2921], ["B", 0.8716, 0.0801, 0.7158], ["O", 0.8684, 0.1953, 0.5182], ["O", 0.8344, 0.8625, 0.4764], ["B", 0.6443, 0.299, 0.7345], ["N", 0.3592, 0.4709, 0.8766], ["B", 0.6987, 0.5637, 0.8606], ["O", 0.2613, 0.7753, 0.7338], ["O", 0.2286, 0.0354, 0.6033], ["N", 0.5372, 0.2906, 0.2559], ["B", 0.9465, 0.8016, 0.3642], ["O", 0.8484, 0.8789, 0.8694], ["B", 0.1657, 0.0858, 0.4732], ["B", 0.7068, 0.8057, 0.8692], ["O", 0.1427, 0.3128, 0.7687], ["O", 0.0163, 0.8102, 0.2486], ["O", 0.0559, 0.5435, 0.3696], ["O", 0.8388, 0.6874, 0.3386], ["O", 0.8927, 0.1979, 0.7432], ["O", 0.8017, 0.3852, 0.8466], ["N", 0.7561, 0.9853, 0.69], ["O", 0.9097, 0.5921, 0.5221], ["B", 0.6491, 0.8764, 0.6749], ["O", 0.3722, 0.833, 0.8876], ["O", 0.4358, 0.8164, 0.3487], ["B", 0.7167, 0.7497, 0.4926], ["O", 0.0672, 0.6674, 0.3], ["O", 0.3685, 0.8478, 0.2692], ["N", 0.6242, 0.2534, 0.7845], ["B", 0.3895, 0.3071, 0.4581], ["N", 0.4034, 0.6539, 0.2844], ["O", 0.6505, 0.0318, 0.344], ["B", 0.5867, 0.1075, 0.4312], ["B", 0.9463, 0.2944, 0.3037], ["O", 0.663, 0.9889, 0.5021], ["O", 0.625, 0.8682, 0.8672], ["O", 0.9922, 0.9814, 0.6078], ["B", 0.4058, 0.7781, 0.3014], ["B", 0.9518, 0.5263, 0.4005], ["B", 0.681, 0.5346, 0.6527], ["O", 0.3922, 0.9545, 0.6786], ["O", 0.1001, 0.1555, 0.4541], ["N", 0.4214, 0.8266, 0.5122], ["O", 0.2948, 0.9379, 0.8323], ["B", 0.0132, 0.12, 0.2871], ["O", 0.2611, 0.1112, 0.3667], ["O", 0.2545, 0.5771, 0.2002], ["O", 0.7182, 0.6351, 0.5112], ["B", 0.3047, 0.6919, 0.5162], ["O", 0.8612, 0.2565, 0.3428], ["B", 0.1059, 0.5131, 0.5709], ["B", 0.8249, 0.6419, 0.5382], ["O", 0.2309, 0.5541, 0.7569], ["O", 0.5841, 0.3993, 0.6446], ["B", 0.1682, 0.6144, 0.2074], ["B", 0.3595, 0.0837, 0.5857], ["B", 0.5358, 0.2594, 0.6504], ["O", 0.7017, 0.4612, 0.3104], ["B", 0.8536, 0.5024, 0.6913], ["B", 0.241, 0.346, 0.8834], ["N", 0.3851, 0.5117, 0.6534], ["B", 0.4088, 0.1145, 0.4932], ["H", 0.3674, 0.6283, 0.2495], ["H", 0.5931, 0.3544, 0.2286], ["H", 0.3613, 0.9251, 0.2825], ["H", 0.252, 0.058, 0.2015], ["H", 0.043, 0.894, 0.838], ["H", 0.828, 0.1933, 0.8409], ["H", 0.8846, 0.9798, 0.869], ["H", 0.4511, 0.8244, 0.8981]]}, "structure_after_r2scan": {"lattice_angstrom": [[11.0, 0.0, 0.0], [-5.5, 9.526, 0.0], [0.0, 0.0, 27.807]], "sites_fractional": [["Mo", 0.1147, 0.6782, 0.0416], ["S", 0.7816, 0.3457, 0.9842], ["S", 0.7816, 0.3449, 0.0966], ["Mo", 0.2811, 0.0119, 0.0416], ["S", 0.9498, 0.6796, 0.9853], ["S", 0.9472, 0.6779, 0.0974], ["Mo", 0.1144, 0.1783, 0.0411], ["S", 0.7814, 0.8446, 0.9849], ["S", 0.7812, 0.8455, 0.0972], ["Mo", 0.2814, 0.5118, 0.0415], ["S", 0.9485, 0.1779, 0.9843], ["S", 0.9474, 0.1785, 0.0969], ["Mo", 0.4477, 0.8453, 0.0411], ["S", 0.1162, 0.5126, 0.985], ["S", 0.1128, 0.5096, 0.097], ["Mo", 0.448, 0.3449, 0.0413], ["S", 0.1148, 0.0117, 0.9851], ["S", 0.1142, 0.0119, 0.0976], ["Mo", 0.6147, 0.6785, 0.0411], ["S", 0.2815, 0.3454, 0.9856], ["S", 0.2811, 0.3447, 0.0976], ["Mo", 0.7813, 0.0119, 0.0407], ["S", 0.4479, 0.6783, 0.9851], ["S", 0.4485, 0.6789, 0.0973], ["Mo", 0.6145, 0.1786, 0.0405], ["S", 0.28, 0.8453, 0.9856], ["S", 0.2815, 0.8451, 0.0978], ["Mo", 0.7817, 0.5121, 0.0408], ["S", 0.4468, 0.1781, 0.9848], ["S", 0.4492, 0.1788, 0.0972], ["Mo", 0.9482, 0.8452, 0.0413], ["S", 0.6143, 0.5114, 0.9848], ["S", 0.6152, 0.5119, 0.0972], ["Mo", 0.948, 0.3446, 0.0404], ["S", 0.6143, 0.0114, 0.9845], ["S", 0.615, 0.0126, 0.0969], ["B", 0.9786, 0.9123, 0.2839], ["O", 0.3275, 0.0925, 0.2153], ["O", 0.6544, 0.6263, 0.657], ["B", 0.0025, 0.2617, 0.5438], ["B", 0.9694, 0.8569, 0.4543], ["O", 0.541, 0.9714, 0.416], ["N", 0.9518, 0.7822, 0.4138], ["O", 0.972, 0.239, 0.2755], ["B", 0.3128, 0.8057, 0.6882], ["O", 0.4452, 0.222, 0.3579], ["O", 0.2371, 0.6494, 0.5643], ["O", 0.6049, 0.7376, 0.4923], ["O", 0.1659, 0.2087, 0.8776], ["O", 0.039, 0.4839, 0.6109], ["N", 0.5639, 0.1947, 0.6957], ["O", 0.8277, 0.5814, 0.8806], ["B", 0.5281, 0.6209, 0.6569], ["B", 0.6943, 0.352, 0.8197], ["O", 0.1145, 0.36, 0.4498], ["B", 0.8864, 0.4995, 0.8704], ["O", 0.4132, 0.8702, 0.5935], ["O", 0.8686, 0.704, 0.5854], ["B", 0.0529, 0.4592, 0.6581], ["B", 0.0728, 0.0422, 0.3529], ["B", 0.1067, 0.9413, 0.6164], ["O", 0.506, 0.0068, 0.7534], ["O", 0.3664, 0.4144, 0.3211], ["O", 0.7611, 0.4201, 0.7249], ["N", 0.6463, 0.6458, 0.8622], ["O", 0.9743, 0.0249, 0.263], ["O", 0.0098, 0.0732, 0.7269], ["B", 0.8005, 0.0459, 0.5286], ["O", 0.1001, 0.4258, 0.8253], ["N", 0.9823, 0.9028, 0.3351], ["O", 0.0242, 0.5472, 0.8779], ["O", 0.7477, 0.1952, 0.4159], ["B", 0.5663, 0.0925, 0.7926], ["B", 0.5744, 0.9476, 0.3707], ["B", 0.967, 0.0572, 0.5856], ["N", 0.0881, 0.412, 0.5336], ["N", 0.1734, 0.6696, 0.8097], ["O", 0.81, 0.095, 0.8486], ["O", 0.2714, 0.0865, 0.2983], ["O", 0.3269, 0.3567, 0.4454], ["B", 0.6716, 0.9973, 0.8516], ["O", 0.5419, 0.7551, 0.665], ["O", 0.8191, 0.48, 0.3918], ["O", 0.1339, 0.3977, 0.6693], ["B", 0.4138, 0.9144, 0.8524], ["O", 0.2582, 0.5899, 0.4809], ["O", 0.0986, 0.933, 0.4808], ["O", 0.2598, 0.7074, 0.6502], ["B", 0.2676, 0.4521, 0.6612], ["B", 0.1464, 0.455, 0.4851], ["B", 0.9307, 0.6989, 0.6274], ["O", 0.6469, 0.4462, 0.8245], ["B", 0.3081, 0.1339, 0.3452], ["N", 0.5561, 0.0177, 0.8378], ["O", 0.0531, 0.8, 0.8188], ["O", 0.096, 0.7075, 0.2149], ["B", 0.5019, 0.5571, 0.8636], ["B", 0.1765, 0.8025, 0.8215], ["O", 0.0622, 0.8104, 0.6373], ["B", 0.4282, 0.9146, 0.5455], ["O", 0.7585, 0.3902, 0.4853], ["B", 0.8877, 0.5026, 0.4862], ["B", 0.3683, 0.1361, 0.2613], ["O", 0.4835, 0.1691, 0.6108], ["N", 0.4035, 0.0252, 0.538], ["O", 0.0486, 0.1475, 0.3374], ["B", 0.1844, 0.2856, 0.4506], ["B", 0.0561, 0.5838, 0.3219], ["B", 0.5758, 0.8411, 0.5007], ["O", 0.8367, 0.9836, 0.5645], ["B", 0.385, 0.527, 0.3063], ["N", 0.8453, 0.5792, 0.6582], ["B", 0.5401, 0.2954, 0.321], ["O", 0.5457, 0.3751, 0.4608], ["O", 0.9881, 0.5311, 0.4521], ["B", 0.102, 0.5474, 0.8389], ["O", 0.9812, 0.4761, 0.6939], ["B", 0.6257, 0.314, 0.4694], ["O", 0.0453, 0.2016, 0.5784], ["B", 0.2334, 0.6567, 0.7663], ["B", 0.775, 0.178, 0.3693], ["B", 0.4867, 0.0477, 0.7092], ["B", 0.1691, 0.4227, 0.7849], ["B", 0.7666, 0.5198, 0.3541], ["B", 0.0581, 0.7467, 0.2579], ["N", 0.5579, 0.1606, 0.4681], ["N", 0.3311, 0.1543, 0.4803], ["B", 0.0376, 0.1973, 0.7497], ["B", 0.3062, 0.7462, 0.6051], ["O", 0.021, 0.4697, 0.2929], ["B", 0.8815, 0.0704, 0.7177], ["O", 0.8834, 0.1857, 0.5185], ["O", 0.8533, 0.8633, 0.4761], ["B", 0.6537, 0.2869, 0.7342], ["N", 0.3734, 0.4605, 0.8651], ["B", 0.7117, 0.5584, 0.856], ["O", 0.2749, 0.7605, 0.7331], ["O", 0.2403, 0.0211, 0.601], ["N", 0.5099, 0.2338, 0.2737], ["B", 0.9233, 0.7766, 0.3657], ["O", 0.8635, 0.8727, 0.8641], ["B", 0.1787, 0.073, 0.4753], ["B", 0.7217, 0.8007, 0.8656], ["O", 0.1568, 0.2988, 0.769], ["O", 0.996, 0.8249, 0.252], ["O", 0.062, 0.5788, 0.3709], ["O", 0.8281, 0.6546, 0.3392], ["O", 0.9092, 0.1942, 0.7426], ["O", 0.8069, 0.3717, 0.8468], ["N", 0.7655, 0.9802, 0.691], ["O", 0.9277, 0.5874, 0.5269], ["B", 0.6594, 0.8669, 0.6774], ["O", 0.382, 0.812, 0.8855], ["O", 0.4947, 0.8204, 0.3498], ["B", 0.7374, 0.7493, 0.4926], ["O", 0.0898, 0.7097, 0.3008], ["O", 0.4553, 0.8821, 0.2701], ["N", 0.632, 0.2407, 0.7841], ["B", 0.4022, 0.2954, 0.4601], ["N", 0.4004, 0.6478, 0.2856], ["O", 0.6868, 0.0536, 0.3457], ["B", 0.6172, 0.1055, 0.4354], ["B", 0.9587, 0.3297, 0.3055], ["O", 0.6766, 0.9795, 0.5056], ["O", 0.6396, 0.8626, 0.8663], ["O", 0.0139, 0.9885, 0.6132], ["B", 0.4547, 0.7887, 0.3026], ["B", 0.9569, 0.5339, 0.404], ["B", 0.6937, 0.527, 0.653], ["O", 0.395, 0.945, 0.6783], ["O", 0.1111, 0.1481, 0.4638], ["N", 0.4367, 0.8158, 0.5125], ["O", 0.3013, 0.9199, 0.8325], ["B", 0.9951, 0.135, 0.2918], ["O", 0.1993, 0.0872, 0.3772], ["O", 0.2592, 0.6135, 0.1977], ["O", 0.7436, 0.639, 0.5131], ["B", 0.3154, 0.6846, 0.515], ["O", 0.883, 0.2885, 0.347], ["B", 0.1144, 0.5086, 0.5702], ["B", 0.8464, 0.6431, 0.5414], ["O", 0.246, 0.5403, 0.7572], ["O", 0.5992, 0.391, 0.6444], ["B", 0.1796, 0.6576, 0.2069], ["B", 0.3731, 0.0723, 0.5849], ["B", 0.5476, 0.2504, 0.65], ["O", 0.6581, 0.419, 0.3282], ["B", 0.8659, 0.4946, 0.6921], ["B", 0.2638, 0.3289, 0.8726], ["N", 0.3962, 0.5055, 0.6496], ["B", 0.4244, 0.1031, 0.4933], ["H", 0.3656, 0.634, 0.2506], ["H", 0.5803, 0.2838, 0.2473], ["H", 0.5012, 0.9783, 0.2808], ["H", 0.2273, 0.0325, 0.2123], ["H", 0.049, 0.8787, 0.8323], ["H", 0.8334, 0.1908, 0.8422], ["H", 0.9023, 0.9735, 0.8667], ["H", 0.4625, 0.8057, 0.8958]]}, "definitions": "The barrier for holes is the channel's valence edge less the insulator's, and that for electrons is the insulator's conduction edge less the channel's. By our own rule, the glass's valence edge passes over one filled level for every 20 anions, which in oxides usually puts it 0.2 to 0.7 eV under the highest, and with nitrogen can put it further. Its conduction edge passes over up to as many empty levels that are spread over fewer than ten atoms.", "run_times": ["r²SCAN and HSE06 on the channel in our DFT code, 2 runs (3 to 12 atoms): 8 to 30 s each on 16 vCPUs (AMD EPYC, Intel Xeon).", "melt, quench and vibrations of the glass with PET-MAD, 6 runs (137 atoms): 1,628 to 3,449 s each on 4 vCPUs (AMD EPYC, Intel Xeon).", "r²SCAN relaxation of the glass in our DFT code, 6 runs (137 atoms): 357 to 791 s each on 16 vCPUs (AMD EPYC, Intel Xeon).", "levels of the glass in our DFT code, once with HSE06 and twice with dielectric-dependent PBE0, 6 runs (137 atoms): 206 to 301 s each on 16 vCPUs (AMD EPYC).", "melt and quench of the film with PET-MAD, 16 runs (163 atoms): 1,850 to 3,178 s each on 4 vCPUs (AMD EPYC).", "relaxation of the sheet on the film with PET-MAD and D3, 16 runs (199 atoms): 278 to 2,195 s each on 4 vCPUs (AMD EPYC, Intel Xeon).", "r²SCAN+rVV10 relaxation of the stack in our DFT code, 16 runs (199 atoms): 59 to 230 s each on 16 vCPUs (AMD EPYC, Intel Xeon)."]}